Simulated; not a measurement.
{"formula": "NaNO2", "space_group": "Imm2", "property": "relaxed structure and ground state", "method": {"name": "rVV10", "program": "VASP 6.6.1", "in_general": "The crystal is relaxed with density functional theory in VASP, a plane-wave PAW code, using rVV10, a nonlocal van der Waals functional, with spin. DFT starts from a learned potential's guess (PET-MAD or PET-OMat) where that lies near the starting structure, and from the starting structure too where the guess goes far. A few collinear magnetic orders are tried wherever a moment survives, and the relaxation keeps the starting symmetry unless such an order lowers it. All this is at 0 K, for perfectly ordered crystals, without zero-point energy, spin–orbit coupling or a Hubbard U. VASP gives the energies, forces and stresses, and our own optimiser moves the atoms and the cell, with the stress corrected for the finite cutoff."}, "values": {"volume_Å3_per_atom": 13.03, "density_g_per_cm3": 2.2, "formation_energy_eV_per_atom": -0.982, "band_gap_eV": 2.37, "least_direct_gap_eV": 2.55, "magnetic_order": "none"}, "structure": {"cell": {"a": 3.492, "b": 5.412, "c": 5.516}, "sites": [["Na", "2a", 0, 0, 0], ["N", "2a", 0, 0, 0.4625], ["O", "4d", 0, 0.1975, 0.5877]], "relaxed_in": "rVV10", "starting_structure": "a measured one from the Crystallography Open Database", "before_relaxation": {"space_group": "Imm2", "cell": {"a": 3.502, "b": 5.379, "c": 5.521}, "sites": [["Na", "2a", 0, 0, 0], ["N", "2a", 0, 0, 0.4656], ["O", "4d", 0, 0.1965, 0.5883]]}}, "measured": ["Measured at 30 K: a = 3.502 Å, b = 5.379 Å and c = 5.521 Å (Gohda et al., Acta Crystallographica B, 2000; COD 2101996). The relaxed volume is 0.2% larger. In the measured cell, the relaxed fractional coordinates put every atom within 0.02 Å of its measured place."], "notes_on_the_results": {"notes": ["Relaxed NaNO₂: space group Imm2, 4 atoms in the primitive cell, 13.03 Å³ per atom, 2.20 g/cm³", "Neighbours: Na has 6 O (4 at 2.44 and 2 at 2.51 Å) and 1 N at 2.55 Å [1 more N at 2.97 Å]. N has 2 O at 1.27 Å (114° apart) and 1 Na at 2.55 Å. O has 1 N at 1.27 Å and 3 Na (2 at 2.44 and 1 at 2.51 Å). The shortest Na–Na distance is 3.49 Å.", "Formation energy: −0.982 eV per atom, from bcc Na (space group Im-3m), N₂ molecules and O₂ molecules.", "Magnetism: no moments survive from a start with parallel spins.", "Band gap (rVV10): 2.37 eV, indirect, from the zone-boundary point k = (0.5, 0.5, 0.5) to a point near k = (0.44, 0, 0). The least direct gap is 2.55 eV, at a point near k = (0.47, 0, 0.02). Here k is in the reciprocal axes of the conventional cell."]}, "run_times": {"this_calculation": ["The learned potential PET-MAD, first guess at the structure, which DFT may not use (4 atoms): 13 s on 4 vCPUs (Intel Xeon).", "VASP, rVV10 single point, 2 runs (4 atoms): 17 s (96 k-points, spin-polarised, light settings) and 20 s (384 k-points) on 16 vCPUs (AMD EPYC).", "The learned potential PET-OMat, finite-difference Hessian to precondition DFT's relaxation (4 atoms): 8 s on 4 vCPUs (AMD EPYC).", "VASP, rVV10 relaxation (4 atoms, 96 k-points, 3 steps): 22 s on 16 vCPUs (AMD EPYC).", "VASP, rVV10 single point with band energies (4 atoms, 180 k-points, bands at 247 k-points): 42 s on 16 vCPUs (Intel Xeon).", "Together these used 28 vCPU-minutes."]}}